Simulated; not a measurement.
{"material": "Al0.83Sc0.17N with In on 16.7% of the cation sites, stress-free", "series": ["Wurtzites with 8 In on cation sites, in a cell of 48 formula units, stress-free: the host changes", "Al0.83Sc0.17N with 8 X on cation sites, in a cell of 48 formula units, stress-free: the element X changes", "Al0.83Sc0.17N with n In on cation sites, in a cell of 48 formula units, stress-free: the number n changes"], "method": "Plane-wave PAW DFT in our DFT code, with static nuclei, in a neutral periodic cell of 48 formula units, Al32Sc8In8N48. Structures were searched with the learned potential PET-MAD, which also proposed the steps, and relaxed on r²SCAN+rVV10's forces at the k-point (¼, ¼, ¼). Values in r²SCAN, PBEsol and LDA are each relaxed again in that functional, on its own lattice, and HSE06's are single points on the r²SCAN+rVV10 structures. Energies, gaps and charges are taken on four k-points that include Γ, after a search for lower electronic states, which also tries spin in the main method, and in the others if the gap is narrow. A gap is between the last filled and the first empty level there, a defect's included. The smooth cutoff is centred at 570 eV, or 510 eV in HSE06. The cell's size and c/a are free, and it keeps its hexagonal shape. The cations are in one fixed quasi-random arrangement. Coordinations are Hoppe's effective ones, with their weighted bond lengths. The dopants' and vacancies' sites aren't searched again in the reversed state, so it can differ in energy. Uniform reversal is a climbing elastic band on which the columns of atoms along c are held in step. The atoms are otherwise free. A barrier is its top over the starting state. That top wasn't tested for a second unstable direction, so a lower way may lie beside it. The polarisation is half the charge that a reversal moves along c, by Berry phases. Those phases, and the images' and the reversed state's energies, are at (¼, ¼, ¼). The steepest slope is the field along c at which the band's own path would run downhill throughout. Nothing is relaxed in a field, so it only estimates the intrinsic coercive field. Real films switch by nuclei and moving walls, at lower fields. The free path holds no atoms, and its barrier depends on the cell's size. It was searched with PET-MAD, on which its way between the saddles rests. The other methods have only the saddle that is highest in the main one.", "known_errors": ["The checks against measurements give mean differences, for r²SCAN+rVV10 unless another method is named. Our marks were set beforehand. A value's is in brackets, and changes between compositions or stresses have to be within 50% of their size, with 80% going the right way.", "The polarisation, against the remanent one of AlScN, AlBN, AlYN, AlGdN, GaScN and ZnMgO films: 7% off on 15 values (mark 10%); the changes are 37% off; 6 of 6 go the right way. This met our marks.", "The steepest slope of a uniform reversal's energy against its polarisation, in stress-free cells, against alloy films' coercive fields: 4.0 times as large on 9 values (mark 50%). This missed our marks. In clamped AlScN it's 6 times. Films switch by nuclei and moving walls.", "That slope's relative changes, against those of coercive fields: the changes are 39% off; 12 of 14 go the right way. This met our marks.", "Barriers have no measured values. Other dopants weren't checked, nor the effects of vacancies.", "VASP's r²SCAN+rVV10 differs by 1% on 6 barriers (of 228 meV per formula unit on average).", "In undoped crystals, on 24 barriers (of 409 meV per formula unit on average), the differences from the RPA are 3% for r²SCAN+rVV10, 4% for r²SCAN, 8% for PBEsol, 4% for LDA and 2% for HSE06.", "The free path is searched twice, the second time harder, and the lower sound one is kept. ", "Our DFT code warns that the Berry phases' mesh is coarse, but 2×2×4 k-points changed 7 polarisations by 0.2% at most.", "Another quasi-random arrangement of the dopants changed 12 uniform barriers by 4% on average, and 19 meV per formula unit at most."], "starting_state": {"r²SCAN+rVV10": {"a_A": 3.244, "c_A": 5.144, "c_over_a": 1.586, "mean_u": 0.3846, "least_and_most_buckling_of_a_column_A": [0.4, 0.71], "volume_per_cation_site_A3": 23.43, "by_element": {"Al": {"coordination": 4.0, "bond_A": 1.907, "bader_charge_e": 2.49}, "In": {"coordination": 4.0, "bond_A": 2.125, "bader_charge_e": 1.53}, "Sc": {"coordination": 4.0, "bond_A": 2.077, "bader_charge_e": 1.9}, "N": {"coordination": 3.7, "bond_A": 1.947, "bader_charge_e": -2.23}}}, "gap_eV": {"r²SCAN+rVV10": 3.21, "HSE06": 3.97}}, "uniform_reversal": {"by the layered hexagonal structure": {"motion": "Each buckled layer flattens, and buckles the other way.", "barrier_meV_per_formula_unit": {"r²SCAN+rVV10": 217.0, "r²SCAN": 227.4, "PBEsol": 183.1, "LDA": 181.2, "HSE06": 218.4}, "polarisation_uC_per_cm2": {"r²SCAN+rVV10": 120.8, "r²SCAN": 120.6, "PBEsol": 120.4, "LDA": 122.3}, "steepest_slope_as_a_field_there_and_back_MV_per_cm": {"r²SCAN+rVV10": [25.8, 26.2], "r²SCAN": [27.0, 27.7], "PBEsol": [22.2, 22.6], "LDA": [22.6, 22.8]}, "reversed_state's_energy_meV_per_formula_unit": {"r²SCAN+rVV10": -0.1, "r²SCAN": 0.0, "PBEsol": -0.1, "LDA": -0.1}, "r²SCAN+rVV10": {"anions'_mean_travel_against_the_cations_A": 1.188, "effective_charge_of_an_anion_over_that_travel_e": -2.97, "images": {"charge_switched_uC_per_cm2": [0.0, 7.2, 17.1, 30.7, 51.2, 80.2, 122.7, 163.4, 191.4, 211.2, 224.6, 234.4, 241.6], "energy_meV_per_formula_unit": [0.0, 13.1, 48.3, 98.7, 157.9, 203.4, 217.0, 203.1, 157.6, 99.0, 48.6, 13.1, -0.1], "largest_force_left_eV_per_A": 0.03}}, "top": {"r²SCAN+rVV10": {"a_A": 3.429, "c_A": 4.379, "c_over_a": 1.277, "mean_u": 0.5016, "least_and_most_buckling_of_a_column_A": [-0.01, 0.0], "volume_per_cation_site_A3": 22.29, "by_element": {"Al": {"coordination": 4.3, "bond_A": 1.966, "bader_charge_e": 2.51}, "In": {"coordination": 4.8, "bond_A": 2.164, "bader_charge_e": 1.63}, "Sc": {"coordination": 4.8, "bond_A": 2.107, "bader_charge_e": 1.89}, "N": {"coordination": 4.3, "bond_A": 2.011, "bader_charge_e": -2.26}}}, "gap_eV": {"r²SCAN+rVV10": 2.48, "HSE06": 3.2}}}}, "lowest_free_path_found": {"search": "PET-MAD relaxed 10 paths, towards 1 reversed state. The one that was kept, by its r²SCAN+rVV10 top, began as the route by the layered hexagonal structure, taken by single columns. It has 18 high summits in PET-MAD, of which r²SCAN+rVV10 refined 1.", "barrier_meV_per_formula_unit": {"r²SCAN+rVV10": 83.7, "r²SCAN": 80.6, "PBEsol": 80.0, "LDA": 83.6, "HSE06": 79.6}, "r²SCAN+rVV10": {"barrier_eV_per_cell": 4.02, "barrier_over_the_lowest_uniform_one": 0.39, "columns_at_the_top": {"under a fifth of the way": 14, "on their way": 1, "over four fifths of the way": 9}}, "top": {"r²SCAN+rVV10": {"a_A": 3.266, "c_A": 5.146, "c_over_a": 1.576, "mean_u": 0.4809, "least_and_most_buckling_of_a_column_A": [-0.69, 0.7], "volume_per_cation_site_A3": 23.76, "by_element": {"Al": {"coordination": 3.9, "bond_A": 1.901, "bader_charge_e": 2.49}, "In": {"coordination": 3.9, "bond_A": 2.124, "bader_charge_e": 1.55}, "Sc": {"coordination": 4.0, "bond_A": 2.081, "bader_charge_e": 1.9}, "N": {"coordination": 3.7, "bond_A": 1.943, "bader_charge_e": -2.24}}}, "gap_eV": {"r²SCAN+rVV10": 2.79, "HSE06": 3.52}}}, "changes": {"from": "AlN with Sc on 16.7% of the cation sites, stress-free", "the barrier to uniform reversal by the layered hexagonal structure, in meV per formula unit": {"r²SCAN+rVV10": 67.6, "r²SCAN": 68.7, "PBEsol": 67.1, "LDA": 69.5, "HSE06": 71.5, "methods_agree_on_the_sign": "yes"}, "the barrier on the lowest free path found, in meV per formula unit": {"r²SCAN+rVV10": 6.9, "r²SCAN": 6.6, "PBEsol": 6.2, "LDA": 7.2, "HSE06": 5.9, "methods_agree_on_the_sign": "yes"}, "the polarisation that reverses by the layered hexagonal structure, in μC/cm²": {"r²SCAN+rVV10": -2.6, "r²SCAN": -2.9, "PBEsol": -1.9, "LDA": -1.5, "methods_agree_on_the_sign": "yes"}}, "r²SCAN+rVV10_structure_at_the_top_by_the_layered_hexagonal_structure": {"cell_A": [[10.286, 0.0, 0.0], [0.0, 11.877, 0.0], [0.0, 0.0, 8.759]], "fractional_positions": {"Al": "0.0046 0.0006 0.9716; 0.1670 0.2437 0.9753; 0.9998 0.1610 0.2108; 0.1688 0.4102 0.2143; 0.0010 0.0006 0.4705; 0.9990 0.1576 0.7312; 0.0072 0.5009 0.9737; 0.1649 0.7583 0.9670; 0.1647 0.9255 0.2140; 0.0015 0.5012 0.4673; 0.1653 0.7584 0.4755; 0.0043 0.6738 0.7274; 0.1623 0.9221 0.7282; 0.3281 0.0003 0.9717; 0.4983 0.2445 0.9769; 0.3355 0.1649 0.2100; 0.4940 0.4062 0.2196; 0.5045 0.2477 0.4647; 0.3368 0.1593 0.7329; 0.3309 0.4968 0.9747; 0.4934 0.7585 0.9723; 0.4949 0.9231 0.2130; 0.4931 0.7539 0.4689; 0.4961 0.9236 0.7290; 0.8380 0.2433 0.9745; 0.6668 0.1683 0.2143; 0.8346 0.2440 0.4667; 0.6674 0.1646 0.7275; 0.8394 0.7580 0.9704; 0.8391 0.9258 0.2135; 0.6617 0.4929 0.4645; 0.8413 0.9230 0.7284", "In": "0.1650 0.2417 0.4680; 0.1654 0.4093 0.7233; 0.0049 0.6711 0.2180; 0.6668 0.0048 0.4704; 0.8407 0.4086 0.7190; 0.6654 0.4974 0.9729; 0.8353 0.7513 0.4712; 0.6666 0.6746 0.7210", "Sc": "0.3302 0.9986 0.4710; 0.4994 0.4042 0.7230; 0.3300 0.6711 0.2167; 0.3328 0.4996 0.4662; 0.3289 0.6742 0.7244; 0.6671 0.0013 0.9719; 0.8364 0.4089 0.2204; 0.6614 0.6717 0.2184", "N": "0.0032 0.0020 0.2149; 0.1669 0.2434 0.2064; 0.9870 0.1570 0.4696; 0.1552 0.4191 0.4570; 0.0020 0.0009 0.7289; 0.1668 0.2288 0.7380; 0.0004 0.1632 0.9743; 0.1681 0.4128 0.9813; 0.0120 0.4942 0.2152; 0.1710 0.7708 0.2162; 0.0162 0.6611 0.4831; 0.1529 0.9160 0.4738; 0.0031 0.5156 0.7276; 0.1563 0.7637 0.7284; 0.0031 0.6687 0.9638; 0.1662 0.9214 0.9699; 0.3297 0.0034 0.2142; 0.4997 0.2433 0.2146; 0.3497 0.1695 0.4704; 0.5051 0.4052 0.4649; 0.3299 0.9993 0.7297; 0.5007 0.2300 0.7290; 0.3344 0.1633 0.9744; 0.4846 0.4053 0.9796; 0.3329 0.4888 0.2170; 0.4955 0.7659 0.2150; 0.3288 0.6796 0.4715; 0.4966 0.9086 0.4699; 0.3380 0.5016 0.7270; 0.4937 0.7686 0.7280; 0.3300 0.6668 0.9722; 0.4864 0.9185 0.9738; 0.6654 0.0034 0.2156; 0.8357 0.2339 0.2182; 0.6681 0.1830 0.4692; 0.8387 0.4135 0.4652; 0.6675 0.0002 0.7280; 0.8358 0.2292 0.7246; 0.6683 0.1783 0.9743; 0.8519 0.4062 0.9746; 0.6532 0.4904 0.2313; 0.8309 0.7673 0.2077; 0.6474 0.6600 0.4658; 0.8468 0.9254 0.4716; 0.6646 0.4970 0.7076; 0.8490 0.7629 0.7343; 0.6649 0.6836 0.9736; 0.8467 0.9190 0.9720"}}, "run_times": ["one route's r²SCAN+rVV10 relaxations and elastic bands in our DFT code, with starts and steps from PET-MAD (96 atoms): 630 s on 8 vCPUs (AMD EPYC).", "a search for paths with PET-MAD, and its r²SCAN+rVV10 saddles in our DFT code, 2 runs (96 atoms): 2,998 to 6,500 s each on 16 vCPUs (AMD EPYC, Intel Xeon).", "r²SCAN+rVV10 single points in our DFT code, with a search for lower electronic states and Bader charges (96 atoms): 290 s on 16 vCPUs (AMD EPYC).", "the phases, bands and saddle relaxed again in r²SCAN, in our DFT code, with steps from PET-MAD (96 atoms): 342 s on 8 vCPUs (AMD EPYC).", "r²SCAN single points in our DFT code, with a search for lower electronic states (96 atoms): 117 s on 16 vCPUs (AMD EPYC).", "the phases, bands and saddle relaxed again in PBEsol, in our DFT code, with steps from PET-MAD (96 atoms): 247 s on 8 vCPUs (AMD EPYC).", "PBEsol single points in our DFT code, with a search for lower electronic states (96 atoms): 32 s on 16 vCPUs (AMD EPYC).", "the phases, bands and saddle relaxed again in LDA, in our DFT code, with steps from PET-MAD (96 atoms): 316 s on 8 vCPUs (AMD EPYC).", "LDA single points in our DFT code, with a search for lower electronic states (96 atoms): 22 s on 16 vCPUs (AMD EPYC).", "HSE06 single points in our DFT code, with a search for lower electronic states (96 atoms): 40 s on one H200.", "r²SCAN+rVV10 single points in our DFT code, with a search for lower electronic states and Berry phases (96 atoms): 347 s on 16 vCPUs (AMD EPYC).", "r²SCAN single points in our DFT code, with a search for lower electronic states and Berry phases (96 atoms): 166 s on 16 vCPUs (AMD EPYC).", "PBEsol single points in our DFT code, with a search for lower electronic states and Berry phases (96 atoms): 39 s on 16 vCPUs (AMD EPYC).", "LDA single points in our DFT code, with a search for lower electronic states and Berry phases (96 atoms): 56 s on 16 vCPUs (AMD EPYC)."]}